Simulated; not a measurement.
{"defect": "interstitial H", "place": "1.8 Å into the Si₀.₂₅Ge₀.₇₅ from interface 2, relaxed Si₀.₂₅Ge₀.₇₅(001) under SiO₂", "stack": "SiO₂ on relaxed Si₀.₂₅Ge₀.₇₅(001)", "series": ["interstitial H in a stack of SiO₂ on relaxed Si₀.₂₅Ge₀.₇₅(001), by its depth at interface 2, relaxed Si₀.₂₅Ge₀.₇₅(001) under SiO₂"], "model": "The clean cell has 212 atoms and is 11.2 × 11.2 Å in the plane. It repeats 18 Å of Si₀.₂₅Ge₀.₇₅ and 12 Å of amorphous SiO₂, with no vacuum. In the plane the Si₀.₂₅Ge₀.₇₅ has r²SCAN's lattice constant (a = 5.611 Å). The alloy is ordered, but its atoms that bond to the film's anions are all Si, and those that bear H are Ge. Its band edges are those of a 16-atom cell of another order, which in r²SCAN lay within 0.06 eV (about 10% of the gap) of the mean of six random 64-atom ones. The film is one small, fully bonded network of about 2.2 g/cm³, which stands in for the glass. The channel's atoms with one, two and three bonds to O number 5, 2 and 1 at interface 1, and 4, 3 and 2 at interface 2. The cell has the bonds of a model of SiO₂ on relaxed Si₀.₅Ge₀.₅(001). That is one of 48 networks that were annealed by switching bonds under a model of springs, with four H atoms on chosen sorts of site. The learned potential PET-MAD relaxed the lowest, and r²SCAN chose among eight for a low energy, a clean gap, a small field in the channel and a usual density. The cell was aged until 47 anneals and pushes with PET-MAD proposed nothing that r²SCAN put 0.01 eV lower. r²SCAN then relaxed its atoms and its period. A real interface has many local structures, and this is only one. The alloy's order has two planes of pure Ge and two of half Ge in turn, which a trend with depth will follow.", "method": "Plane-wave PAW DFT in our DFT code, with waves that fade out about a cutoff of 510 eV and end at 561, the one k-point (¼, ¼, ¼) and 0.01 eV of Gaussian smearing. The meta-GGA r²SCAN and the screened hybrid HSE06 each relaxed all the atoms, at a fixed lattice. The learned potential PET-MAD, which knows no charge, relaxed 64 starts near this site and proposed 24 forms. Rough neutral single points, and then the relaxed states' orbitals, suggested which charges could be stable with the Fermi level between about -0.3 and 1.1 eV on HSE06's scale below. No charge past ±4 was tried, nor past ±2 in a cell that differs from the clean one only by an O atom or an added H. r²SCAN relaxed the likeliest forms, and some that were built by rule, with the charge +1, 0 or −1. In each charge that it held, it also relaxed any new form among the lowest two that another learned potential found from those forms and 32 or more distortions. That search had two rounds, whose starts and forms are counted together, repeats included. The second had more and other distortions, and handed up to twice as many forms to r²SCAN. HSE06 relaxed the lowest of them and further starts, with the charge +1, 0 or −1. Each charge's lowest state was then solved again, in every functional, with a free spin and a search for lower electronic states. A charge counts only if it stays at the defect. Its periodic images are removed by this study's own solution of Komsa and Pasquarello's model, with a Gaussian charge and a fitted dipole between layers of calculated permittivity, lined up at the far atoms. As a check, HSE06 relaxed each state again in a cell of twice the area, without that search. A layer's band edges are calculated apart, in the same functional on a k-mesh, and lined up by the potential at its inner atoms. They are the bulk material's, and lack a thin layer's confinement, though a monolayer's are those of the lone sheet. A crystal's have r²SCAN's shift from spin–orbit coupling, which nothing else has, and a glass's lie in the tails of its bands. No energy has vibrations or temperature.", "known_errors": "Against 10 measured levels of dangling bonds at Si and SiC under SiO₂, HSE06 was 0.58 eV off on average (28% of the gap). That failed our check, as it did no better between like cases than predicting no change. On Si its +1/0 levels were on average 0.31 eV too low (28%), and its 0/−1 levels 0.13 eV too high (12%). On SiC those of a C adatom over a second-layer C, which may not be the measured centre, were 2.01 eV too high (62%). Against 46 measured levels of main-group defects in bulk crystals, placed in the middle of such stacks' channels, HSE06 gave a value for 43, and was 0.13 eV off on average (7% of the gap). That missed our marks, but beat predicting no change between like cases. Against 24 measured levels of transition metals placed likewise, HSE06 was 0.18 eV off on average (13% of the gap). That passed our check. Against 9 measured levels in insulators, which are less surely assigned, HSE06 gave a value for 7, and was 0.54 eV off on average (8% of the insulator's calculated gap), mostly too low. That missed our marks, but beat predicting no change between like cases. Against 36 measured valence offsets at insulators, HSE06 was 0.73 eV off on average (36% of their size), mostly too low. That missed our marks, but beat predicting no change between like cases. HSE06's isotropic hyperfine couplings were a median of 22% from 9 measured ones. That missed our marks, but beat predicting no change between like cases. This stack's HSE06 barrier for electrons from Si₀.₂₅Ge₀.₇₅ into amorphous SiO₂, as a mean over its interfaces, is 0.81 eV (26%) under one laboratory's measurement. A 4×4 k-mesh moved r²SCAN's formation energies of seven defects by up to 0.03 eV (about 1%) in a stack on Si that is 12 Å wide, and a Si vacancy's by 0.18 eV (about 5%) in one of 11 Å. The search for forms had one round unless the method says two, and it can miss a lower one, above all in a glass. After one round, a harder search put some charge over 0.1 eV lower in r²SCAN in 18 of 70 random defects, by 0.55 eV on average (19% of those formation energies) and up to 1.3. After two, a third round did so in 8 of 50 others, by 0.47 eV on average (23% of those formation energies) and up to 1.0. A state with fewer than two unpaired electrons had our DFT code's light search for lower electronic states, and its standard one lowered none of 180 such states. In 139 defects, VASP's r²SCAN levels on the same structures differed by 0.02 eV on average (0.8% of the first layer's HSE06 gap).", "conventions": "Edges, levels and orbitals count from each functional's own valence edge of Si₀.₂₅Ge₀.₇₅, where that layer comes nearest to the defect. A formation energy has the Fermi level there, and exchanges atoms with H₂ molecules. Atoms keep their numbers in the clean stack. The near atoms' places count from the defect's centre, with z across the layers. Each is at its periodic image nearest that, so a bond may cross the cell's edge. An IAO charge is an atom's charge in our DFT code's intrinsic atomic orbitals. A distortion includes any shift of whole layers against each other, which so small a cell can exaggerate.", "band_edges_eV": {"HSE06": {"Si₀.₂₅Ge₀.₇₅": {"valence": 0.0, "conduction": 0.83}, "amorphous SiO₂": {"valence": -4.38, "conduction": 3.09}}, "HISS": {"Si₀.₂₅Ge₀.₇₅": {"valence": 0.0, "conduction": 1.11}, "amorphous SiO₂": {"valence": -4.92, "conduction": 3.62}}, "TASK": {"Si₀.₂₅Ge₀.₇₅": {"valence": 0.0, "conduction": 0.82}, "amorphous SiO₂": {"valence": -4.13, "conduction": 4.36}}, "r²SCAN": {"Si₀.₂₅Ge₀.₇₅": {"valence": 0.0, "conduction": 0.48}, "amorphous SiO₂": {"valence": -3.74, "conduction": 2.62}}, "G₀W₀ from HSE06, in the bulk crystal, on HSE06's scale, with no like correction to the defect's levels": {"known_error": "G₀W₀'s edges aren't shown to be better than the hybrids'. It has no vertex terms or vibrations, its gap of Si is 1.41 eV, or 26% over the 1.12 measured at room temperature, and a start from r²SCAN made seven crystals' gaps 6 to 15% narrower.", "Si₀.₂₅Ge₀.₇₅": {"valence": -0.53, "conduction": 0.48}}}, "lowest held charges as the Fermi level rises through the gap of Si₀.₂₅Ge₀.₇₅": {"HSE06": ["+1", "−1"], "HISS": ["+1", "−1"], "TASK": ["−1"], "r²SCAN": ["−1"]}, "charge_transition_levels": [{"charges": "+1/0", "eV": {"HSE06": 0.23, "HISS": 0.38, "TASK": 0.01, "r²SCAN": 0.01}, "against Si₀.₂₅Ge₀.₇₅": {"in the gap": ["HSE06", "HISS", "TASK", "r²SCAN"]}, "in_HSE06": {"both_charges_can_be_the_lowest": false, "mass_weighted_distortion_angstrom_root_u": 4.6, "note": "The two charges differ in their bonds, so the distortion and any relaxation energy include that rebonding, which may have a barrier.", "from the edges of Si₀.₂₅Ge₀.₇₅, eV": {"over_valence": 0.23, "under_conduction": 0.6}, "from the edges of amorphous SiO₂, eV": {"over_valence": 4.61, "under_conduction": 2.86}, "at the fixed atoms of charge +1": {"vertical_level_eV": 0.77, "relaxation_energy_eV": 0.54}, "at the fixed atoms of charge 0": {"vertical_level_eV": -0.36, "relaxation_energy_eV": 0.59}, "eV in a cell of twice the area": 0.2}}, {"charges": "+1/−1", "eV": {"HSE06": 0.16, "HISS": 0.38, "TASK": -0.02, "r²SCAN": -0.05}, "against Si₀.₂₅Ge₀.₇₅": {"in the gap": ["HSE06", "HISS"], "under the valence edge": ["TASK", "r²SCAN"]}, "in_HSE06": {"both_charges_can_be_the_lowest": true, "mass_weighted_distortion_angstrom_root_u": 7.7, "note": "The two charges differ in their bonds, so the distortion and any relaxation energy include that rebonding, which may have a barrier.", "from the edges of Si₀.₂₅Ge₀.₇₅, eV": {"over_valence": 0.16, "under_conduction": 0.67}, "from the edges of amorphous SiO₂, eV": {"over_valence": 4.54, "under_conduction": 2.93}, "eV in a cell of twice the area": 0.19}}, {"charges": "0/−1", "eV": {"HSE06": 0.09, "HISS": 0.38, "TASK": -0.04, "r²SCAN": -0.11}, "against Si₀.₂₅Ge₀.₇₅": {"in the gap": ["HSE06", "HISS"], "under the valence edge": ["TASK", "r²SCAN"]}, "in_HSE06": {"both_charges_can_be_the_lowest": false, "mass_weighted_distortion_angstrom_root_u": 4.2, "note": "The two charges differ in their bonds, so the distortion and any relaxation energy include that rebonding, which may have a barrier.", "from the edges of Si₀.₂₅Ge₀.₇₅, eV": {"over_valence": 0.09, "under_conduction": 0.74}, "from the edges of amorphous SiO₂, eV": {"over_valence": 4.47, "under_conduction": 3.0}, "at the fixed atoms of charge 0": {"vertical_level_eV": 0.64, "relaxation_energy_eV": 0.55}, "eV in a cell of twice the area": 0.17}}], "U = E(q+1) + E(q−1) − 2E(q), in eV, by q": {"0": {"HSE06": -0.14, "HISS": -0.01, "TASK": -0.04, "r²SCAN": -0.12}}, "charge_states": [{"charge": "+1", "formation_energy_eV": {"HSE06": 0.81, "HISS": 0.64, "r²SCAN": 0.96}, "in_HSE06": {"net_spin_moment_mu_B": 0, "atoms": [{"atom": "H213", "bonds_angstrom": {"Si10": 1.626, "Ge19": 1.767}, "bond_angles_degrees": [153.9], "iao_charge": -0.13}, {"atom": "Si10", "bonds_angstrom": {"H213": 1.626, "O110": 1.633, "Si1": 2.338, "Ge18": 2.387}, "bond_angles_degrees": [99.9, 100.4, 102.2, 108.6, 118.2, 125.1], "iao_charge": 0.7, "iao_charge_in_the_clean_stack": 0.54}, {"atom": "Ge19", "bonds_angstrom": {"H213": 1.767, "Si28": 2.384, "Ge11": 2.415, "Ge25": 2.454}, "bond_angles_degrees": [94.9, 100.4, 110.9, 113.4, 116.6, 117.0], "iao_charge": 0.15, "iao_charge_in_the_clean_stack": -0.1}], "new_bonds_angstrom": {"Si10–H213": 1.63, "Ge19–H213": 1.77}, "broken_bonds_angstrom": {"Si10–Ge19": 3.3}, "largest_move_of_a_host_atom_angstrom": {"within 5 Å": 0.46, "beyond": 0.16}, "localised_orbitals": [{"eV": 0.74, "spin": "both", "filling": 0.0, "share_on_the_near_atoms": 0.62, "largest_shares": {"Ge19": 0.21, "H213": 0.12, "Si10": 0.11, "Si40": 0.04}}], "included_correction_for_periodic_images_eV": 0.03, "near_atoms_angstrom": {"H213": [-0.57, 0.4, 0.61], "Si10": [0.02, 1.7, -0.17], "O110": [0.77, 1.19, -1.53], "Ge19": [-1.6, -0.41, 1.8], "H109": [-0.25, -1.7, -1.77], "O111": [2.38, -0.79, -1.28], "Si4": [2.22, 0.62, -2.07], "Ge3": [-1.22, -2.77, -1.3], "Ge11": [-2.87, -1.64, 0.15], "Ge18": [1.34, 2.69, 1.55], "Si1": [-1.97, 2.59, -1.02], "Si15": [2.94, -1.76, -0.08], "O144": [-2.9, 1.29, -1.32], "Si28": [0.03, -1.62, 3.04], "Ge20": [1.39, -2.92, 1.49], "Ge29": [2.69, 1.11, 2.91], "Si8": [-4.03, 0.17, -0.93], "Ge25": [-2.94, 1.23, 3.05]}}, "change of HSE06's formation energy in a cell of twice the area, eV": -0.03, "higher_forms_without_the_electronic_search": {"r²SCAN": [{"eV_higher": 0.28, "net_spin_moment_mu_B": 0, "new_bonds_angstrom": {"Ge19–H213": 1.66, "Ge25–H213": 1.71}, "broken_bonds_angstrom": {"Ge19–Ge25": 3.32}}, {"eV_higher": 0.37, "net_spin_moment_mu_B": 0, "new_bonds_angstrom": {"Ge22–H213": 1.66, "Ge25–H213": 1.67}, "broken_bonds_angstrom": {"Ge22–Ge25": 3.27}}, {"eV_higher": 0.41, "net_spin_moment_mu_B": 0, "new_bonds_angstrom": {"Si26–H213": 1.58, "Ge33–H213": 1.7}, "broken_bonds_angstrom": {"Si26–Ge33": 3.27}}, {"eV_higher": 0.48, "net_spin_moment_mu_B": 0, "new_bonds_angstrom": {"Ge25–H213": 1.65, "Ge33–H213": 1.65}, "broken_bonds_angstrom": {"Ge25–Ge33": 3.28}}]}}, {"charge": "0", "formation_energy_eV": {"HSE06": 1.04, "HISS": 1.02, "r²SCAN": 0.96}, "in_HSE06": {"net_spin_moment_mu_B": 1, "atoms": [{"atom": "H213", "bonds_angstrom": {"Si10": 1.493}, "iao_charge": -0.12}, {"atom": "Ge19", "bonds_angstrom": {"Si28": 2.381, "Ge25": 2.419, "Ge11": 2.427}, "bond_angles_degrees": [109.9, 112.1, 116.4], "iao_charge": -0.05, "iao_charge_in_the_clean_stack": -0.1}, {"atom": "Si10", "bonds_angstrom": {"H213": 1.493, "O110": 1.667, "Si1": 2.352, "Ge18": 2.423}, "bond_angles_degrees": [100.2, 102.6, 109.5, 113.5, 114.1, 116.2], "iao_charge": 0.59, "iao_charge_in_the_clean_stack": 0.54}], "new_bonds_angstrom": {"Si10–H213": 1.49}, "broken_bonds_angstrom": {"Si10–Ge19": 3.15}, "largest_move_of_a_host_atom_angstrom": {"within 5 Å": 0.73, "beyond": 0.31}, "hirshfeld_spins": {"Ge19": 0.42, "Si10": 0.09, "Ge25": 0.07}, "hyperfine_couplings_MHz": [{"atom": "Ge19", "isotope": "Ge-73", "isotropic": -99.4, "principal_values": [-146.8, -76.3, -75.1]}, {"atom": "Si10", "isotope": "Si-29", "isotropic": -83.3, "principal_values": [-88.6, -81.8, -79.5]}, {"atom": "H213", "isotope": "H-1", "isotropic": 69.1, "principal_values": [62.2, 65.6, 79.6]}, {"atom": "Si40", "isotope": "Si-29", "isotropic": -39.9, "principal_values": [-52.3, -34.4, -33.0]}], "localised_orbitals": [{"eV": 0.69, "spin": "down", "filling": 0.0, "share_on_the_near_atoms": 0.58, "largest_shares": {"Ge19": 0.31, "H213": 0.07, "Ge25": 0.06, "Si10": 0.05}}], "included_correction_for_periodic_images_eV": 0.0, "near_atoms_angstrom": {"H213": [0.0, 0.0, 0.0], "Si10": [0.09, 1.45, -0.32], "Ge19": [-1.56, -0.19, 1.8], "O110": [0.92, 1.46, -1.77], "H109": [-0.21, -1.73, -1.81], "O111": [2.35, -0.7, -1.29], "Ge11": [-2.8, -1.55, 0.22], "Si4": [2.31, 0.7, -2.15], "Ge18": [1.25, 2.61, 1.46], "Ge3": [-1.21, -2.75, -1.26], "Si1": [-1.91, 2.49, -0.99], "Si15": [2.91, -1.71, -0.11], "Si28": [-0.03, -1.55, 3.02], "Ge20": [1.36, -2.85, 1.49], "O144": [-2.97, 1.33, -1.39], "Ge29": [2.64, 1.14, 2.89], "Si8": [-4.02, 0.17, -0.92], "Ge25": [-3.01, 1.23, 3.12]}}, "change of HSE06's formation energy in a cell of twice the area, eV": -0.05, "higher_forms_without_the_electronic_search": {"r²SCAN": [{"eV_higher": 0.46, "net_spin_moment_mu_B": 1, "new_bonds_angstrom": {"Ge19–H213": 1.74, "Ge25–H213": 1.67}, "broken_bonds_angstrom": {"Ge19–Ge25": 3.4}}, {"eV_higher": 0.67, "net_spin_moment_mu_B": 1, "new_bonds_angstrom": {"Ge22–H213": 1.68, "Ge25–H213": 1.68}, "broken_bonds_angstrom": {"Ge22–Ge25": 3.35}}, {"eV_higher": 0.87, "net_spin_moment_mu_B": 1, "new_bonds_angstrom": {"Si26–H213": 1.62}}, {"eV_higher": 0.92, "net_spin_moment_mu_B": 1, "new_bonds_angstrom": {"Ge33–H213": 1.63}, "broken_bonds_angstrom": {"Ge33–Ge42": 2.86}}]}}, {"charge": "−1", "formation_energy_eV": {"HSE06": 1.13, "HISS": 1.4, "r²SCAN": 0.85}, "in_HSE06": {"net_spin_moment_mu_B": 0, "atoms": [{"atom": "H213", "bonds_angstrom": {"Si10": 1.503}, "iao_charge": -0.16}], "new_bonds_angstrom": {"Si10–H213": 1.5}, "largest_move_of_a_host_atom_angstrom": {"within 5 Å": 0.6, "beyond": 0.27}, "included_correction_for_periodic_images_eV": 0.03, "near_atoms_angstrom": {"H213": [0.53, -0.18, 0.03], "Si10": [0.07, 1.23, -0.19], "Ge19": [-1.41, 0.08, 1.64], "O110": [0.88, 1.35, -1.71], "H109": [-0.2, -1.75, -1.83], "O111": [2.48, -0.77, -1.4], "Ge11": [-2.75, -1.47, 0.28], "Si1": [-1.83, 2.4, -0.98], "Ge18": [1.2, 2.59, 1.47], "Si4": [2.29, 0.68, -2.15], "Ge3": [-1.23, -2.72, -1.24], "Si28": [-0.09, -1.47, 2.95], "Si15": [2.93, -1.72, -0.13], "Ge20": [1.33, -2.81, 1.48], "O144": [-2.98, 1.33, -1.42], "Ge29": [2.63, 1.15, 2.89], "Si8": [-4.02, 0.17, -0.91]}}, "change of HSE06's formation energy in a cell of twice the area, eV": 0.03, "higher_forms_without_the_electronic_search": {"r²SCAN": [{"eV_higher": 0.73, "net_spin_moment_mu_B": 0, "new_bonds_angstrom": {"Si8–H213": 1.61}}, {"eV_higher": 0.77, "net_spin_moment_mu_B": 0, "new_bonds_angstrom": {"Si38–H213": 1.59}}, {"eV_higher": 0.82, "net_spin_moment_mu_B": 0, "new_bonds_angstrom": {"Si26–H213": 1.6}}, {"eV_higher": 0.92, "net_spin_moment_mu_B": 0, "new_bonds_angstrom": {"Si10–H213": 1.69}}, {"eV_higher": 1.04, "net_spin_moment_mu_B": 0, "new_bonds_angstrom": {"Ge19–H213": 1.68}}, {"eV_higher": 1.09, "net_spin_moment_mu_B": 0, "new_bonds_angstrom": {"Ge25–H213": 1.74}}, {"eV_higher": 1.31, "net_spin_moment_mu_B": 0, "new_bonds_angstrom": {"Ge19–H213": 1.74, "Ge25–H213": 1.68}, "broken_bonds_angstrom": {"Ge19–Ge25": 3.41}}, {"eV_higher": 1.66, "net_spin_moment_mu_B": 0, "new_bonds_angstrom": {"Ge22–H213": 1.67, "Ge25–H213": 1.71}, "broken_bonds_angstrom": {"Ge22–Ge25": 3.37}}]}}], "agreement_of_the_functionals": {"formation_energies_of_one_sign": "3 of 3"}, "levels_in_a_second_code_eV": {"about": "Single points in VASP 6.6.1, at 600 eV in r²SCAN and 450 eV in HSE06, on the same structures, in the lowest of the spins tried and with no test of where the charge lies, with the same correction, and lined up with our DFT code's band edges by the middle of the clean cell's gap.", "r²SCAN": {"+1/0": 0.0, "+1/−1": -0.06, "0/−1": -0.11}}, "run_times": ["r²SCAN relaxation in our DFT code, 40 runs (212 to 213 atoms): 55 to 980 s each on 16 vCPUs (AMD EPYC, AMD EPYC 9755, Intel Xeon, Intel Xeon 6975P-C).", "search of the defect's forms with the learned potential PET-MAD, 2 runs (213 atoms): 310 to 312 s each on 16 vCPUs (AMD EPYC).", "r²SCAN single point with a search for lower states in our DFT code, 4 runs (212 to 213 atoms): 140 to 427 s each on 16 vCPUs (AMD EPYC, Intel Xeon).", "r²SCAN rough single points on the proposed forms in our DFT code, 4 runs (213 atoms): 146 to 259 s each on 16 vCPUs (AMD EPYC 9755, Intel Xeon).", "relaxations with a learned potential, and not DFT, 6 runs (213 atoms): 7 to 12 s each on one shared H100.", "HSE06 relaxation in our DFT code, 3 runs (212 to 213 atoms): 328 to 554 s each on 16 vCPUs (AMD EPYC, Intel Xeon 6975P-C).", "HSE06 single point with a search for lower states in our DFT code (212 atoms): 38 s on one H200.", "HSE06 relaxation in our DFT code (213 atoms): 446 s on 32 vCPUs (AMD EPYC).", "HSE06 single point with a search for lower states in our DFT code, 6 runs (213 atoms): 614 to 1,300 s each on 32 vCPUs (AMD EPYC, Intel Xeon).", "HISS single point with a search for lower states in our DFT code, 3 runs (213 atoms): 782 to 1,048 s each on 32 vCPUs (AMD EPYC, Intel Xeon).", "HISS single point with a search for lower states in our DFT code (212 atoms): 64 s on one H100.", "TASK single point with a search for lower states in our DFT code, 4 runs (212 to 213 atoms): 139 to 391 s each on 16 vCPUs (AMD EPYC, Intel Xeon).", "HSE06 relaxation in our DFT code (424 atoms): 44 s on one H200.", "HSE06 relaxation in our DFT code, 3 runs (425 atoms): 43 to 91 s each on one H100."]}